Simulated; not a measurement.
{"formula": "Tl2Te3", "space_group": "Cc", "property": "relaxed structure and ground state", "method": {"name": "RPBE", "program": "dft", "in_general": "The crystal is relaxed with density functional theory in a plane-wave PAW code, using RPBE, a GGA functional, with spin. DFT starts from a learned potential's guess (PET-MAD or PET-OMat) where that lies near the starting structure, and from the starting structure too where the guess goes far. A few collinear magnetic orders are tried wherever a moment survives, and the relaxation keeps the starting symmetry unless such an order lowers it. All this is at 0 K, for perfectly ordered crystals, without zero-point energy, spin–orbit coupling, a Hubbard U or long-range dispersion forces.", "caveats": ["Spin–orbit coupling, which is left out, may narrow or close this gap. In our tests on 202 insulators with thallium, pooled over methods from PBE and r²SCAN to hybrids and G₀W₀, it took 0.15 eV off the gap in the median, and up to 1.0."]}, "values": {"volume_Å3_per_atom": 41.92, "density_g_per_cm3": 6.27, "formation_energy_eV_per_atom": -0.201, "band_gap_eV": 0.68, "least_direct_gap_eV": 0.77, "magnetic_order": "none"}, "structure": {"cell": {"a": 12.621, "b": 7.136, "c": 10.813, "beta": 120.57}, "sites": [["Tl", "4a", 0, -0.0435, 0], ["Tl", "4a", 0.0836, 0.4317, 0.788], ["Te", "4a", 0.2922, 0.2387, 0.5437], ["Te", "4a", 0.308, 0.3665, 0.1547], ["Te", "4a", 0.3229, 0.0348, 0.7863]], "relaxed_in": "RPBE", "starting_structure": "a calculated one from the Materials Project", "before_relaxation": {"space_group": "Cc", "cell": {"a": 12.097, "b": 6.817, "c": 10.457, "beta": 122.33}, "sites": [["Tl", "4a", 0, 0.005, 0], ["Tl", "4a", 0.0784, 0.4161, 0.7489], ["Te", "4a", 0.2714, 0.2302, 0.5261], ["Te", "4a", 0.2907, 0.3603, 0.1401], ["Te", "4a", 0.3293, 0.0441, 0.7971]]}}, "notes_on_the_results": {"notes": ["Relaxed Tl₂Te₃: space group Cc, 10 atoms in the primitive cell, 41.92 Å³ per atom, 6.27 g/cm³", "Neighbours: Tl1 has 6 Te at 3.49 to 3.76 Å [2 more Te at 4.46 to 4.52 Å]. Tl2 has 7 Te at 3.36 to 4.15 Å and 1 Tl at 3.89 Å [2 more Te at 4.71 to 4.78 Å]. Te1 has 2 Te at 2.85 and 3.03 Å (99° apart) and 4 Tl at 3.56 to 3.93 Å. Te2 has 2 Te at 3.03 and 3.16 Å (176° apart) and 4 Tl at 3.49 to 3.69 Å. Te3 has 2 Te at 2.85 and 3.16 Å and 3 Tl (1 at 3.36, 1 at 3.66 and 1 at 3.76 Å).", "DFT ends in this structure both from the starting structure and from a learned potential's guess.", "Formation energy: −0.201 eV per atom, from hcp Tl (space group P6_3/mmc) and trigonal Te (space group P3_121).", "Magnetism: no moments survive from a start with parallel spins.", "Band gap (RPBE): 0.68 eV, indirect, from a point near k = (0, 0.63, 0) to a point near k = (0, 0.39, 0). At their nearest, the two edges' k-points lie 0.21 Å⁻¹ apart. The least direct gap is 0.77 eV, at a point near k = (0, 0.53, 0). Spin–orbit coupling, which is left out, may narrow or close this gap. In our tests on 202 insulators with thallium, pooled over methods from PBE and r²SCAN to hybrids and G₀W₀, it took 0.15 eV off the gap in the median, and up to 1.0. Here k is in the reciprocal axes of the conventional cell."]}, "run_times": {"this_calculation": ["RPBE single point, 2 runs (10 atoms, spin-polarised): 13 s (36 k-points) and 14 s (30 k-points) on 4 vCPUs (AMD EPYC).", "RPBE relaxation, 5 runs (10 atoms): from 8 s (30 k-points, 2 steps) to 70 s (63 k-points, 14 steps) on 4 vCPUs (AMD EPYC), summing to 2.7 min.", "RPBE relaxation (10 atoms, 96 k-points, 2 steps): 15 s on 16 vCPUs (Intel Xeon).", "RPBE single point with band energies (10 atoms, 60 k-points, bands at 108 k-points): 14 s on 16 vCPUs (AMD EPYC).", "RPBE single point with band energies, 2 runs (10 atoms, 60 k-points): 16 s (bands at 25 k-points) and 20 s (bands at 44 k-points) on 4 vCPUs (AMD EPYC).", "Together these used 23 vCPU-minutes."]}}